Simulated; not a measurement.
{"formula": "LaMgCuGe2", "space_group": "I-4m2", "property": "optical response and colour of a metal", "method": {"name": "r²SCAN", "program": "dft", "known_error": "In our tests on 21 metals, its reflectance near 633 nm missed the measured one by 4 percentage points in the median, but by 19 to 28 in copper, TiN and AuAl₂, and in an earlier test by 38 in VN."}, "notes": ["The spectrum is that of independent particles, without local fields or spin–orbit coupling. The free electrons' damping isn't calculated, but taken as 0.1 eV. The transitions between bands are smeared by 0.1 eV, and their lifetimes, which would smooth peaks and dips, are left out.", "A reflectance is a flat surface's at normal incidence, and the colour is that of its mirror reflection in daylight. They and ε are means over polarisations. The film is free-standing and has that mean ε, and the sunlight is AM1.5G. The sphere is far smaller than the wavelength, and a value for a range is a mean over photon energy.", "r²SCAN puts the filled d bands of Cu too high, so any transitions from them begin too low, in a true metal by some tenths of an eV. r²SCAN misplaces the f levels of La, so the transitions from or to them are unreliable.", "The lowest plasmon is taken as the first energy at which ε₁ rises through zero with an ε₂ under 2, or under 5 if that zero is sharp. The strongest peak of energy loss can lie far higher. Over 8 eV ε₁ often grazes zero, so the plasmon can be many eV wide, and another zero could have counted. Its energy hasn't been tested against measurement."], "values": {"unscreened_plasma_energy_of_free_electrons_eV": 3.31, "least_unscreened_plasma_energy_over_polarisations_eV": 2.99, "polarisation_of_plasmon_and_onset": "along c", "lowest_plasmon_eV": 14.02, "interband_onset_eV": null, "reflectance_percent": {"450 nm": 51, "550 nm": 53, "633 nm": 48, "650 nm": 48}, "permittivity_at_633_nm": {"ε1": 9.1, "ε2": 19}, "interband_ε2": {"0.5 eV": 33, "0.75 eV": 23, "1 eV": 20, "1.25 eV": 18, "1.5 eV": 18, "2 eV": 19, "3 eV": 15, "5 eV": 8.8}, "colour_CIELAB": {"L*": 77, "a*": -3, "b*": 1, "C*": 3}, "sunlight_absorbed_by_an_opaque_piece_percent": 49, "daylight_through_a_10_nm_film_percent": 21, "width_of_hyperbolic_range_eV": 0.0, "absorption_of_a_small_sphere_in_water_um2_per_um3": {"400 to 700 nm": 13, "700 to 1350 nm": 5.9}, "mean_interband_ε2_from_800_to_2500_nm": 21}, "structure": {"cell": {"a": 4.282, "c": 10.928}, "sites": [["La", "2a", 0, 0, 0], ["Mg", "2c", 0, 0.5, 0.25], ["Cu", "2d", 0, 0.5, 0.75], ["Ge", "4e", 0, 0, 0.3847]], "relaxed_in": "r²SCAN", "starting_structure": "a calculated one from the Open Quantum Materials Database"}, "ground_state": {"method": "r²SCAN", "program": "dft", "energy_above_hull_meV_per_atom": 54, "magnetic_order": "none"}, "notes_on_the_results": {"notes": ["The free electrons' plasma energy is 3.31 eV (3.0 across c and 3.9 along c). The plasmon is given for light polarised along c, where the crystal conducts best. That polarisation's ε₁ first rises through zero at 0.99 eV, but with an ε₂ of 22 that is too damped to count as a plasmon. The lowest zero that is sharp, or has little loss, is the plasmon at 14.02 eV.", "Up to 8 eV, the mean ε₂ of the transitions between bands has local peaks of 22 at 2.2 eV and 10 at 5.4 eV. For light polarised along c, the ε₂ of the transitions between bands is already over 1 at 0.3 eV, the lowest energy that is looked at, so no onset is given. A clear window, in which it stays under 1 just above the plasmon, is looked for only where the plasmon lies under 5 eV.", "At 633 nm, depending on the polarisation, it reflects 46% across c and 53% along c, a contrast of 7 points.", "Between 0.5 and 5 eV, a small sphere of it in water absorbs with its most prominent peak at 4.54 eV, where its cross-section for each volume is 60 μm² per μm³ and ε is −1.3 + 7.0i for the polarisation that absorbs most. The sphere's plasmon needs ε₁ near −3.5 and a small ε₂.", "From 2.23 eV to 3.41 eV, ε₁ is negative for one polarisation and positive for another, and that is the widest of several such stretches. But to count as hyperbolic it has to be larger in size than ε₂ in both, and no such range is 0.05 eV wide. Within that stretch it comes nearest at 2.43 eV, where ε is 3.1 + 20i across c and −3.0 + 20i along c."]}, "run_times": {"this_property": ["r²SCAN single point with independent-particle optics (5 atoms, 576 k-points, 77 bands, k·p interpolation between the k-points): 50 s on 4 vCPUs (AMD EPYC)."]}}